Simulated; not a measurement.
{"formula": "Fe4CuZn5", "space_group": "P4/mmm", "property": "orbital make-up of the electronic states", "method": {"name": "r²SCAN, with Löwdin's projections of the states", "program": "our DFT code", "known_error": "In our tests on 61 crystals, our DFT code and VASP agreed within 0.05 eV on a centre and 1 point on a share nine times in ten, but another choice of orbitals often changes a share by 10 to 60% of itself, and typically moves a centre by 0.1 eV, or by 0.3 for an early metal's d and 0.7 for a metal's p."}, "notes": ["Our DFT code projects the states on free atoms' orbitals, made orthogonal by Löwdin's method, and our own script averages over energy, so counts and shares are approximate.", "A shell's centre is the mean energy of the middle 80% of its filled states, over all its element's atoms, and its marks are the means around their 10% and 90% points. Its count includes its share of the bonds, so a formally empty shell has one too.", "In our tests against measurement (in arXiv:1505.05245 and arXiv:2007.11150), r²SCAN put the d states of Zn and Cd 1.6 to 3.2 eV too high.", "Energies are from the Fermi level, and states are counted down to −12 eV, or −17 for Zn 3d. A shell may have gaps between its marks, so its centre is a mean and needn't be a level. Weight in a distant band can pull a mark far out, and the centre too.", "Densities of states are of both spins, and are converged to about 5%, except beside narrow peaks and in dips. Those at the Fermi level are averaged over about 0.1 eV, so beside a steep edge they take in its tail.", "The rest of the states lies in shells that aren't named, such as most elements' outer s, or in no orbital, as between the atoms. Most metals' empty p shells aren't projected on, so their neighbours' counts and shares take in part of that weight.", "The remaining notes are on the crystal's structure and ground state.", "r²SCAN puts the magnetic metals Cr, Fe and Co too low in energy beside many of their compounds, so one that has been made can seem unstable, most of all where that element is among its competing phases.", "r²SCAN can give a metal moments that are too large, or that the real one lacks, and can choose the wrong order."], "caution": "The crystal's structure or ground state is in some doubt; see the notes after the results.", "values": {"filled_shells": {"Fe 3d": {"electrons_per_atom": 6.9, "centre_eV": -2.65, "lower_mark_eV": -4.5, "upper_mark_eV": -0.8}, "Cu 3d": {"electrons_per_atom": 9.8, "centre_eV": -3.36, "lower_mark_eV": -4.6, "upper_mark_eV": -2.4}, "Zn 3d": {"electrons_per_atom": 10.0, "centre_eV": -7.66, "lower_mark_eV": -8.2, "upper_mark_eV": -7.0}}, "states_at_the_fermi_level_per_eV_per_atom": 0.4, "mean_states_per_eV_per_atom_in_ranges_from_the_fermi_level": {"−1.5 to 0 eV": 0.59, "−0.3 to 0 eV": 0.46, "0 to 0.3 eV": 0.37, "0 to 1.5 eV": 0.49}, "shares_at_the_fermi_level_percent": {"Fe 3d": 62, "Cu 3d": 2, "Zn 3d": 1, "the rest": 35}, "states_at_the_fermi_level_per_eV_per_atom_of_its_element": {"Fe 3d": 0.63, "Cu 3d": 0.073, "Zn 3d": 0.01}}, "structure": {"cell": {"a": 2.552, "c": 19.193}, "sites": [["Fe", "2g", 0, 0, 0.1979], ["Fe", "2g", 0, 0, 0.3994], ["Cu", "1a", 0, 0, 0], ["Zn", "1d", 0.5, 0.5, 0.5], ["Zn", "2h", 0.5, 0.5, 0.0981], ["Zn", "2h", 0.5, 0.5, 0.2988]], "relaxed_in": "r²SCAN", "starting_structure": "a calculated one from the Alexandria database"}, "ground_state": {"method": "r²SCAN", "program": "our DFT code", "energy_above_hull_meV_per_atom": 22, "magnetic_order": "antiferromagnetic", "kind_of_order_is_decided_in_this_method": false}, "notes_on_the_results": {"notes": ["Within 1.5 eV of the Fermi level the density of states, per eV and atom and averaged over about 0.1 eV, is highest (0.86) at the upper end of that range. Within 1.5 eV of the Fermi level it is lowest (0.36) at +0.25 eV.", "The remaining notes are on the crystal's structure and ground state.", "The magnetic order is undecided, since the lowest states are too close to rank with confidence."]}, "run_times": {"this_property": ["Our DFT code, r²SCAN single point with density of states (20 atoms, 588 k-points, 2,028-point k-mesh for the density of states, spin-polarised): 1.7 min on 16 vCPUs (AMD EPYC)."]}}